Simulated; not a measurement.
{"step": "H in the O vacancy → the vacancy + H on a nearby anion, in a cell of charge +1, on a path that also includes another move of the atoms", "site": "a vacancy of O", "place": "0.4 Å into the amorphous SiO₂ from interface 1, amorphous InGaZnO₄ under amorphous SiO₂", "stack": "amorphous SiO₂ on amorphous InGaZnO₄ (model 2)", "model": "The clean cell has 245 atoms and is 11.0 × 11.0 Å in the plane. It repeats 14 Å of amorphous InGaZnO₄ and 13 Å of amorphous SiO₂, with no vacuum. The periodic stack has 14 Å of amorphous InGaZnO₄ and 13 Å of amorphous SiO₂, with two abrupt interfaces and no hydrogen. Both glasses were melted and quenched together, with walls to keep their cations from mixing, on the learned potential NEP89, and then annealed on the learned potential PET-MAD, while a restraint kept the layers from polarising along the normal. This one was chosen from 8 that r²SCAN relaxed, by their energies, gaps, built-in fields and odd coordinations. r²SCAN aged it by keeping whichever of 280 local disturbances lowered it, and relaxed its atoms and its period at a fixed area. It is one model of many possible local structures.", "method": "Plane-wave PAW DFT in our DFT code, with waves that fade out about a cutoff of 510 eV and end at 561, the one k-point (¼, ¼, ¼) and 0.01 eV of Gaussian smearing. A model of springs sketched routes for this step, with its possible partners and the sides from which they meet. A learned potential followed those, and proposed 4 routes. The meta-GGA r²SCAN took a single point at each one's top, and relaxed the ends of the lowest 3, with all atoms free in a fixed lattice. It ran a climbing-image nudged elastic band of five inner images on 1 of them. The screened hybrid HSE06 then relaxed that route's ends and band again. The values in the double range-separated hybrid HISS are single points on HSE06's structures. A charge's periodic images are removed by this study's own solution of Komsa and Pasquarello's model for layered dielectrics. A band edge is the bulk's in the same functional, lined up by the potential in its layer. Every functional's start, top and end were solved with a search for lower electronic states. This is one step at one site of one model, and another mechanism can be lower. The energies have no vibrations, tunnelling or temperature.", "known_errors": "Against 10 measured activation energies of H₂'s reaction with dangling bonds and of the H's loss, with zero-point terms, HSE06 was 0.35 eV off on average (16% of their size). That missed our marks, but beat predicting no change between like cases. The others' mean misses were: HISS 0.36 eV (17%), r²SCAN 0.39 eV (18%). At the Si and Ge of a channel, its barriers counted from H₂ in the gas were on average 0.33 eV too low (21%), and its energies to free an H atom 0.48 eV too high (18%). Some of the measured barriers count from H₂ dissolved in the oxide, which could move that first error by 0.1 eV (6%) either way. Those are all in Si, SiGe, SiC or SiO₂, and no other material's, passivant's or step's energy was checked. In 162 cases drawn at random, a wider search from another seed found a top over 0.1 eV lower in r²SCAN for 11, by up to 1.05 eV (65% of its barrier). In 124 cases, VASP's r²SCAN barrier on the same structures differed by 0.01 eV on average (0.9%).", "notes": ["In HSE06 the program warned that an end may lie above its minimum, which would make the barrier from it too low.", "In HSE06 and r²SCAN an atom over 5 Å away moves by over 0.4 Å between the ends, so the energies may include a change in the stack itself.", "In HSE06 the path from the end has to climb at least 0.59 eV out of a well past the top, which is more than its barrier. So no rate is given that way.", "In HSE06 the path passes a well of at least 0.59 eV, so it is more than one step, and only one of its tops was climbed.", "In r²SCAN another route's end, with the products placed otherwise, lies 2.17 eV under this one's, so the barrier from there is that much higher.", "HSE06's band came to another top than r²SCAN's, with an atom over 0.7 Å away. So their barriers differ by the route as well as by the functional, and the top's vibrations aren't those of HSE06's.", "An H lies between its bonds at only one of HSE06's and r²SCAN's tops. So r²SCAN's zero-point terms may not suit the hybrids' barriers, and neither the hybrids' rates nor an isotope ratio is given."], "conventions": "The reaction energy is the end's less the start's. Each is this route's own local minimum, with the reactants or the products side by side, and their lowest form can lie well under it. Atoms keep their numbers in the clean stack, but for added ones and the site's own H, which follow those, and z runs across the layers. Each near atom is given in one periodic image, so a bond may cross the cell's edge. An IAO charge is an atom's charge in our DFT code's intrinsic atomic orbitals. This thin cell's gap is wider than the bulk's, so it can hold a carrier on atoms that it would leave in a thick layer.", "bonds_in_HSE06": {"broken": ["In28–O76", "In28–O134", "In28–O204", "In28–O233", "In33–H246", "In36–O192", "Zn56–O77", "Si144–H246"], "formed": ["In28–O113", "In28–Si144", "In28–O207", "In34–O192", "Zn56–O233", "O78–H246"]}, "reaction_energy_eV": {"HSE06": 2.19, "HISS": 2.44, "r²SCAN": 2.28}, "paths": {"HSE06": {"distance_along_it_angstrom": [0.0, 1.62, 3.11, 4.74, 6.34, 7.96, 9.67], "uncorrected_energy_eV": [0.0, 1.27, 0.68, 1.05, 2.0, 2.42, 2.23], "lengths_angstrom": {"In28–O76": [2.22, 2.22, 2.21, 2.46, 3.47, 4.15, 4.29], "In28–O113": [3.47, 3.42, 3.45, 3.34, 2.53, 2.16, 2.28], "In28–O134": [2.17, 2.18, 2.18, 2.2, 2.19, 3.38, 3.71], "In28–Si144": [5.29, 5.25, 5.38, 5.2, 4.24, 3.22, 2.75], "In28–O204": [2.27, 2.28, 2.28, 2.34, 3.57, 4.76, 5.05], "In28–O207": [3.65, 3.68, 3.67, 3.3, 2.32, 2.19, 2.3], "In28–O233": [2.26, 2.27, 2.27, 2.22, 3.3, 4.42, 4.66], "In33–H246": [2.12, 2.0, 2.35, 2.38, 2.38, 2.42, 2.5], "In34–O192": [3.2, 3.1, 2.8, 2.5, 2.37, 2.24, 2.31], "In36–O192": [2.17, 2.17, 2.19, 2.27, 2.56, 2.91, 3.02], "Zn56–O77": [2.12, 2.13, 2.13, 2.49, 2.92, 2.99, 3.0], "Zn56–O233": [3.34, 3.35, 3.39, 2.74, 2.21, 2.11, 2.1], "O78–H246": [2.84, 1.66, 0.97, 0.97, 0.97, 0.97, 0.97], "Si144–H246": [1.52, 1.66, 2.58, 2.58, 2.55, 2.57, 2.54]}}, "r²SCAN": {"distance_along_it_angstrom": [0.0, 1.24, 2.42, 3.65, 4.78, 5.97, 7.13], "uncorrected_energy_eV": [0.0, 0.08, 0.73, 1.43, 1.87, 3.2, 2.31], "lengths_angstrom": {"In28–O76": [2.22, 2.27, 2.52, 3.31, 3.74, 4.07, 4.29], "In28–O113": [3.46, 3.41, 2.98, 2.37, 2.17, 2.17, 2.29], "In28–O134": [2.17, 2.2, 2.18, 2.22, 2.9, 3.5, 3.71], "In28–Si144": [5.29, 5.24, 4.97, 4.22, 3.6, 3.04, 2.77], "In28–O204": [2.28, 2.33, 2.63, 3.62, 4.27, 4.76, 5.06], "In28–O207": [3.65, 3.52, 3.15, 2.4, 2.18, 2.21, 2.3], "In28–O233": [2.26, 2.2, 2.27, 3.27, 3.93, 4.41, 4.66], "In33–H246": [2.11, 2.1, 2.09, 2.12, 2.34, 2.34, 2.5], "In34–O192": [3.17, 2.98, 2.9, 2.69, 2.46, 2.37, 2.3], "In36–O192": [2.19, 2.25, 2.27, 2.64, 2.98, 3.02, 2.99], "Zn56–O77": [2.12, 2.14, 2.65, 2.85, 2.91, 2.95, 2.99], "Zn56–O233": [3.32, 3.16, 2.41, 2.18, 2.12, 2.1, 2.09], "O78–H246": [2.84, 2.85, 2.77, 2.69, 2.53, 1.39, 0.97], "Si144–H246": [1.52, 1.52, 1.52, 1.51, 1.52, 1.83, 2.55]}}}, "hydrogen's_vibrations_in_r²SCAN": {"moving_atoms_with_all_others_held": ["H246"], "harmonic_modes_per_cm": {"start": [801, 962, 1969], "top": ["1278i", 1126, 1191], "end": [809, 890, 3458]}, "zero_point_energy_to_add_eV": {"barrier": {"H": -0.088, "D": -0.062}, "reverse_barrier": {"H": -0.176, "D": -0.125}, "reaction_energy": {"H": 0.088, "D": 0.063}}}, "electrons_in_HSE06": {"gap of amorphous InGaZnO₄, eV": 2.62, "start": {"iao_charges": {"H246": -0.23, "Si144": 1.67, "In28": 1.28, "In33": 1.25, "O78": -0.82}}, "top": {"iao_charges": {"H246": 0.36, "Si144": 1.37, "In28": 1.16, "In33": 0.94, "O78": -0.71}, "localised orbitals over the valence edge of amorphous InGaZnO₄": [{"eV": -0.03, "spin": "both", "filling": 1.0, "largest_shares": {"Si144": 0.24, "In33": 0.12, "In28": 0.07, "O195": 0.07}}, {"eV": 3.01, "spin": "both", "filling": 0.0, "largest_shares": {"In28": 0.31, "Si144": 0.08, "O207": 0.06, "In33": 0.05}}]}, "end": {"iao_charges": {"H246": 0.35, "Si144": 1.44, "In28": 0.82, "In33": 1.21, "O78": -0.72}, "localised orbitals over the valence edge of amorphous InGaZnO₄": [{"eV": -0.23, "spin": "both", "filling": 1.0, "largest_shares": {"In28": 0.21, "Si144": 0.2, "O195": 0.07, "O180": 0.06}}, {"eV": 4.24, "spin": "both", "filling": 0.0, "largest_shares": {"In28": 0.14, "In33": 0.09, "Si144": 0.08, "O243": 0.04}}]}}, "ends_in_HSE06": {"start": [{"atom": "H246", "bonds_angstrom": {"Si144": 1.523, "In33": 2.122}, "bond_angles_degrees": [135.6]}, {"atom": "Si144", "bonds_angstrom": {"H246": 1.523, "O195": 1.592, "O184": 1.602, "O243": 1.602}, "bond_angles_degrees": [105.6, 106.0, 106.7, 111.9, 112.7, 113.3]}, {"atom": "In28", "bonds_angstrom": {"O120": 2.102, "O180": 2.107, "O134": 2.172, "O76": 2.221, "O233": 2.255, "O204": 2.269}}, {"atom": "In33", "bonds_angstrom": {"O106": 2.054, "O122": 2.102, "H246": 2.122, "O78": 2.138, "O79": 2.139, "O186": 2.403}}, {"atom": "O78", "bonds_angstrom": {"Ga17": 1.913, "In34": 2.112, "In33": 2.138}, "bond_angles_degrees": [98.5, 121.0, 133.3]}], "end": [{"atom": "H246", "bonds_angstrom": {"O78": 0.969}}, {"atom": "Si144", "bonds_angstrom": {"O243": 1.593, "O195": 1.607, "O184": 1.62, "In28": 2.748}, "bond_angles_degrees": [89.8, 93.7, 104.5, 113.5, 114.2, 140.0]}, {"atom": "In28", "bonds_angstrom": {"O120": 2.088, "O180": 2.167, "O113": 2.284, "O207": 2.302, "Si144": 2.748}}, {"atom": "In33", "bonds_angstrom": {"O122": 2.06, "O106": 2.079, "O79": 2.097, "O186": 2.164, "O78": 2.212}}, {"atom": "O78", "bonds_angstrom": {"H246": 0.969, "Ga17": 2.17, "In33": 2.212, "In34": 2.398}, "bond_angles_degrees": [87.7, 87.8, 92.6, 95.6, 123.4, 143.9]}]}, "near_atoms_in_HSE06_angstrom": {"start": {"H246": [0.88, -1.1, 1.4], "O78": [0.7, 0.28, -1.07], "Ga17": [-0.88, -0.36, -1.93], "O183": [-1.83, 0.97, -0.68], "In33": [2.16, -1.08, -0.29], "In34": [-0.02, 2.16, -0.43], "O184": [-0.76, 0.56, 2.33], "O113": [-1.77, -1.66, -0.97], "Si144": [0.63, -0.18, 2.59], "In28": [-3.89, -2.72, 1.56], "O106": [1.4, -2.69, -1.32], "Zn58": [-2.86, -0.43, 0.16], "O180": [-2.81, -1.01, 2.16], "O243": [1.87, 0.83, 2.63], "O122": [3.39, -0.28, -1.79], "O202": [-0.36, -1.63, -3.27], "O79": [3.6, -0.01, 0.88], "O82": [1.55, 3.11, -1.71], "O192": [-2.64, 3.41, 0.92], "O195": [0.56, -1.14, 3.86], "O215": [0.87, 1.3, -3.9], "In40": [2.61, 1.54, -2.84], "Si174": [3.45, 0.46, 2.42], "O186": [3.29, -2.91, 0.76], "Zn44": [2.17, -4.13, -0.32], "O207": [-0.68, -3.33, 3.18], "O76": [-4.65, -1.32, 0.01], "Si153": [0.08, -2.59, 4.4], "Zn56": [-4.75, -2.37, -1.61], "O77": [-5.11, -0.54, -2.61], "O134": [-3.04, -4.45, 2.54], "O204": [5.22, -2.57, 2.8], "O233": [-5.41, -4.3, 1.04], "In36": [-3.64, 5.33, 0.85]}, "top, those over 0.1 Å from the start": {"H246": [0.0, 0.0, 0.0], "O78": [0.43, 0.32, -0.81], "Ga17": [-1.14, -0.36, -1.93], "O183": [-2.03, 0.83, -0.75], "In33": [2.14, -1.15, -0.03], "In34": [-0.34, 2.4, -0.29], "O184": [-0.51, 0.7, 2.29], "O113": [-1.68, -1.78, -0.75], "Si144": [0.82, -0.25, 2.42], "In28": [-1.21, -2.45, 1.25], "O106": [1.31, -2.69, -1.24], "Zn58": [-3.22, -0.41, 0.21], "O180": [-2.43, -0.99, 2.07], "O243": [2.02, 0.76, 2.74], "O122": [3.11, -0.3, -1.74], "O202": [-0.54, -1.66, -3.17], "O79": [3.65, 0.1, 0.88], "O82": [1.38, 3.13, -1.72], "O192": [-2.21, 3.09, 0.74], "O195": [0.59, -1.33, 3.61], "O215": [0.7, 1.17, -3.77], "In40": [2.5, 1.54, -2.84], "Si174": [3.62, 0.6, 2.42], "O186": [3.45, -2.8, 0.62], "Zn44": [2.32, -4.1, -0.39], "O207": [-0.65, -3.53, 3.08], "O76": [-4.88, -1.15, -0.19], "Si153": [0.14, -2.71, 4.31], "Zn56": [-5.15, -2.8, -1.06], "O77": [-5.41, -0.36, -2.76], "O134": [-2.92, -4.99, 2.71], "O204": [5.28, -2.48, 2.77], "O233": [-5.28, -4.05, 0.64], "In36": [-3.67, 5.61, 0.9]}, "end, those over 0.1 Å from the start": {"H246": [0.09, -0.14, 0.08], "O78": [0.61, 0.18, -0.67], "Ga17": [-1.05, -0.35, -1.95], "O183": [-1.83, 0.89, -0.75], "In33": [2.34, -1.15, -0.3], "In34": [-0.28, 2.37, -0.23], "O184": [-0.61, 0.69, 2.56], "O113": [-1.69, -1.71, -0.83], "Si144": [0.56, -0.43, 2.57], "In28": [-0.98, -2.29, 1.26], "Zn58": [-3.12, -0.42, 0.19], "O180": [-2.51, -0.97, 2.05], "O243": [1.9, 0.4, 2.37], "O122": [3.23, -0.22, -1.92], "O79": [3.75, 0.01, 0.73], "O82": [1.44, 3.1, -1.68], "O192": [-2.21, 3.09, 0.79], "O195": [0.57, -1.36, 3.88], "O215": [0.76, 1.2, -3.78], "In40": [2.56, 1.61, -2.89], "Si174": [3.53, 0.55, 2.24], "O186": [3.38, -2.81, 0.62], "O207": [-0.75, -3.53, 3.19], "O76": [-4.8, -1.09, -0.3], "Si153": [0.04, -2.8, 4.44], "Zn56": [-5.1, -2.76, -1.11], "O77": [-5.33, -0.32, -2.86], "O134": [-2.99, -5.04, 2.73], "O204": [5.2, -2.4, 2.75], "O233": [-5.28, -3.95, 0.61], "In36": [-3.64, 5.75, 0.88]}}, "run_times": ["r²SCAN relaxation in our DFT code (245 atoms): 64 s on 16 vCPUs (AMD EPYC).", "r²SCAN single point with a search for lower states in our DFT code, 4 runs (245 atoms): 119 to 168 s each on 16 vCPUs (AMD EPYC, Intel Xeon).", "sketches of the reaction's routes from a model of springs: 5 s on 2 vCPUs (AMD EPYC).", "searches for saddles and their ends with a learned potential, and not DFT (245 atoms): 69 s on one shared H100.", "r²SCAN single point in our DFT code, 4 runs (245 atoms): 37 to 76 s each on 16 vCPUs (AMD EPYC, Intel Xeon).", "r²SCAN relaxation of a reaction's end in our DFT code, 6 runs (245 atoms): 100 to 200 s each on 16 vCPUs (AMD EPYC, Intel Xeon).", "r²SCAN elastic band in our DFT code (245 atoms): 724 s on 16 vCPUs (AMD EPYC).", "HSE06 relaxation in our DFT code (245 atoms): 499 s on 16 vCPUs (AMD EPYC).", "HSE06 single point with a search for lower states in our DFT code, 4 runs (245 atoms): 34 to 38 s each on one H200.", "HSE06 relaxation of a reaction's end in our DFT code (245 atoms): 16 s on one H200.", "HSE06 relaxation of a reaction's end in our DFT code (245 atoms): 18 s on one H100.", "HSE06 elastic band in our DFT code (245 atoms): 183 s on one H200.", "HISS single point with a search for lower states in our DFT code, 4 runs (245 atoms): 53 to 61 s each on one H200.", "r²SCAN displacements of hydrogen in our DFT code, 3 runs (245 atoms): 127 to 150 s each on 16 vCPUs (AMD EPYC)."]}